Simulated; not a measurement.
{"material": "4 layers of GaS, stacked as AbbA BccB CaaC AbbA", "series": ["4 layers of GaS: the stacking changes", "GaS in rhombohedral (ABC) stacking: the number of layers changes"], "method": "Plane-wave PAW DFT in VASP, with static nuclei and a dipole correction, for a free-standing stack. It's relaxed in r²SCAN+rVV10 at 480 eV and 12×12 k-points, and again in each of rev-vdW-DF2, optB86b-vdW and LDA, on that method's own lattice. The lattice is the lone layer's. HSE06-D3(BJ) gives single points on the r²SCAN+rVV10 structures, at 350 eV and 6×6 k-points. Levels are generalised Kohn–Sham ones, on the mesh and the lines of symmetry, or for HSE06 on its mesh and at the main method's edges and valleys. Spin–orbit coupling is left out unless it's named, and starts with spin were tried in r²SCAN+rVV10. Each layer's type of structure is assumed, and it may never have been made in that form. The stacking is chosen, and keeps its threefold symmetry. It needn't be the lowest. The FFT grids are set by hand, so that compared runs share them, and VASP warns wherever one is under its accurate size.", "definitions": "A stacking's letters are its planes' sites from the bottom, with capitals for the anions and a space between layers. Two layers are parallel if the sites run the same way from the first plane of each to its second. The binding energy is against the layers alone on the same lattice, per area of one interface, and a spacing is between the facing planes of atoms. The potential's step is the electrostatic potential in the vacuum above less that below, and so is positive where the dipole points up. An electron's vacuum level is that much higher below than above. The polarisation is the dipole per area, which is ε₀ times the step. The moved electrons are those that cross the middle of a gap as the layers are put together.", "known_errors": ["Against measurements, r²SCAN+rVV10's mean absolute error, as a share of their mean, is 16% for the steps of BN's and four dichalcogenides' parallel stacks of 2 to 6 layers (chiefly Wang et al., arXiv:2108.07659, and Cao et al., arXiv:2407.20303; 14 values, mostly too low; 18% in changes between like cases, with 13 of 16 the right way; mark met); 0.3% for hexagonal layers' lattice constants, against their bulk crystals' (11 values, mostly too high; 2.2% in changes between like cases, with 53 of 53 the right way; mark met); 1.6% for the distances between layers' middles, against their bulk crystals' (13 values, mostly too high; 3.4% in changes between like cases, with 67 of 67 the right way; mark met). The marks are our own, and were set beforehand.", "r²SCAN+rVV10's steps are 10% off measured ones in bilayers and 20% in thicker stacks, for BN and dichalcogenides. It puts MoS₂'s above those of WS₂, MoSe₂ and WSe₂, where the one study of all four puts it lowest.", "The LDA has no long-range dispersion. Its binding energies in an early sample of bilayers differ from r²SCAN+rVV10's by 34% (144 cases, mostly below, and 50% at worst).", "Band edges and gaps weren't checked against measurements. These methods' gaps, HSE06's included, are usually under a free layer's quasiparticle gap."], "layers": [{"layer": "GaS", "structure": "of GaSe's type", "r²SCAN+rVV10": {"own_lattice_constant_A": 3.576, "strain_percent": 0.0, "size_of_its_own_step_V": 0.0}}], "each_layer_against_the_one_below": ["parallel", "parallel", "parallel"], "lattice_constant_A": {"r²SCAN+rVV10": 3.576, "rev-vdW-DF2": 3.6, "optB86b-vdW": 3.592, "LDA": 3.532}, "binding_energy_meV_per_A2": {"r²SCAN+rVV10": 15.55, "LDA": 8.46}, "spacings_from_the_bottom_A": {"r²SCAN+rVV10": [3.185, 3.178, 3.185], "rev-vdW-DF2": [3.135, 3.121, 3.133], "optB86b-vdW": [3.116, 3.113, 3.115], "LDA": [3.017, 3.013, 3.017]}, "potential's_step_mV": {"r²SCAN+rVV10": -30.8, "rev-vdW-DF2": -48.6, "optB86b-vdW": -48.0, "LDA": -69.4, "HSE06-D3(BJ)": -20.9}, "methods_agree_on_its_sign": "yes", "polarisation_pC_per_m": {"r²SCAN+rVV10": -0.273, "rev-vdW-DF2": -0.43, "optB86b-vdW": -0.425, "LDA": -0.614, "HSE06-D3(BJ)": -0.185}, "rise_of_the_mean_potential_at_the_atoms_from_each_layer_to_the_next_mV": {"r²SCAN+rVV10": [-4.2, -10.4, -16.6], "rev-vdW-DF2": [-8.7, -16.4, -23.3], "rev-vdW-DF2 with spin–orbit coupling": [-8.8, -16.4, -23.3], "optB86b-vdW": [-8.4, -16.0, -23.4], "LDA": [-17.6, -23.3, -29.2], "HSE06": [0.2, -7.1, -14.0]}, "electrons_moved_up_across_each_gap_1e12_per_cm2": {"r²SCAN+rVV10": [0.49, 0.51, 0.54]}, "gap_eV": {"r²SCAN+rVV10": 2.074, "rev-vdW-DF2": 1.744, "rev-vdW-DF2 with spin–orbit coupling": 1.742, "optB86b-vdW": 1.781, "LDA": 1.595, "HSE06": 2.55}, "valence_and_conduction_edges_against_the_vacuum_above_eV": {"r²SCAN+rVV10": [-5.978, -3.904], "rev-vdW-DF2": [-5.941, -4.198], "rev-vdW-DF2 with spin–orbit coupling": [-5.939, -4.197], "optB86b-vdW": [-5.908, -4.127], "LDA": [-5.834, -4.239], "HSE06": [-6.277, -3.728]}, "their_places": {"r²SCAN+rVV10": ["0.03 of the way from Γ to K, with 12%, 36%, 38% and 14% on the layers from the bottom", "M, with 14%, 39%, 35% and 12% on the layers from the bottom"], "rev-vdW-DF2 with spin–orbit coupling": ["0.10 of the way from Γ to K, with 12%, 35%, 38% and 15% on the layers from the bottom", "Γ, with 23%, 33%, 28% and 16% on the layers from the bottom"], "HSE06": ["Γ, with 13%, 36%, 38% and 14% on the layers from the bottom", "M, with 14%, 38%, 36% and 13% on the layers from the bottom"]}, "r²SCAN+rVV10_structure": {"cell_A": [[3.0972, -1.7882, 0.0], [3.0972, 1.7882, 0.0], [0.0, 0.0, 42.0]], "fractional_positions": {"S": "0.0000 0.0000 0.1678; 0.0000 0.0000 0.2771; 0.3333 0.3333 0.3529; 0.3333 0.3333 0.4622; 0.6667 0.6667 0.5378; 0.6667 0.6667 0.6471; 0.0000 0.0000 0.7229; 0.0000 0.0000 0.8322", "Ga": "0.3333 0.3333 0.1935; 0.3333 0.3333 0.2515; 0.6667 0.6667 0.3785; 0.6667 0.6667 0.4366; 0.0000 0.0000 0.5634; 0.0000 0.0000 0.6215; 0.3333 0.3333 0.7485; 0.3333 0.3333 0.8065"}}, "run_times": ["r²SCAN+rVV10 relaxation in VASP, 2 runs (4 atoms): 421 to 464 s each on 8 vCPUs (AMD EPYC).", "r²SCAN+rVV10 relaxation in VASP (16 atoms): 1,158 s on 32 vCPUs (AMD EPYC).", "r²SCAN+rVV10 relaxation in VASP (4 atoms): 190 s on 16 vCPUs (Intel Xeon).", "r²SCAN+rVV10 single point and bands in VASP (16 atoms): 904 s on 32 vCPUs (Intel Xeon).", "rev-vdW-DF2 relaxation in VASP, 2 runs (4 atoms): 139 to 238 s each on 8 vCPUs (Intel Xeon).", "rev-vdW-DF2 relaxation in VASP (16 atoms): 1,388 s on 16 vCPUs (AMD EPYC).", "rev-vdW-DF2 single point and bands in VASP (16 atoms): 492 s on 32 vCPUs (AMD EPYC).", "rev-vdW-DF2 single point and bands with spin–orbit coupling in VASP (16 atoms): 2,214 s on 32 vCPUs (AMD EPYC).", "optB86b-vdW relaxation in VASP, 2 runs (4 atoms): 146 to 241 s each on 8 vCPUs (AMD EPYC, Intel Xeon).", "optB86b-vdW relaxation in VASP (16 atoms): 854 s on 16 vCPUs (AMD EPYC).", "optB86b-vdW single point and bands in VASP (16 atoms): 366 s on 32 vCPUs (AMD EPYC).", "LDA relaxation in VASP, 2 runs (4 atoms): 76 to 93 s each on 8 vCPUs (Intel Xeon).", "LDA relaxation in VASP (16 atoms): 771 s on 16 vCPUs (AMD EPYC).", "LDA single point and bands in VASP (16 atoms): 404 s on 32 vCPUs (AMD EPYC).", "r²SCAN+rVV10 single points with spin in VASP (16 atoms): 1,759 s on 32 vCPUs (AMD EPYC).", "r²SCAN+rVV10 single points of the layers, together and alone, in VASP (16 atoms): 693 s on 32 vCPUs (AMD EPYC).", "HSE06-D3(BJ) single point in VASP (16 atoms): 2,131 s on 32 vCPUs (Intel Xeon)."]}